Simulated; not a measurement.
{"formula": "Y3Pt2AuIn3", "space_group": "P-62m", "property": "Bader charges", "method": {"name": "r²SCAN, with Bader's analysis of the density", "program": "our DFT code", "known_error": "In our tests on over 100 crystals, our DFT code's and VASP's mean charges of an element differed by 0.01 e in the median, and by about 0.3 e at most, in perchlorates, where our DFT code's match a calculation with all the electrons."}, "notes": ["A Bader charge is not an oxidation state: in a salt it's usually smaller, and in an alloy it also counts how the atoms share the space.", "Our own script averages the atoms' charges, and gives any maximum of the density on a bond between two like atoms of a non-metal or metalloid to those atoms.", "Electrons between the atoms, as in an electride, count as an atom's unless the density has a maximum there.", "The values leave out spin–orbit coupling."], "values": {"mean_charges_e": {"Y": 1.74, "Pt": -1.9, "Au": -1.4, "In": 0.0}, "mean_basin_volumes_Å3": {"Y": 15.4, "Pt": 29.2, "Au": 25.9, "In": 22.4}}, "structure": {"cell": {"a": 7.754, "c": 3.8}, "sites": [["Y", "3f", 0.4073, 0, 0], ["Pt", "2d", "1/3", "2/3", 0.5], ["Au", "1a", 0, 0, 0], ["In", "3g", 0.7312, 0, 0.5]], "relaxed_in": "r²SCAN", "starting_structure": "a calculated one from the Open Quantum Materials Database"}, "ground_state": {"method": "r²SCAN", "program": "our DFT code", "energy_above_hull_meV_per_atom": 7, "magnetic_order": "none"}, "run_times": {"this_property": ["Our DFT code, r²SCAN single point with Bader charges (9 atoms, 637 k-points): 39 s on 4 vCPUs (AMD EPYC)."]}}